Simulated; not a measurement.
{"formula": "La2O3", "space_group": "P-3m1", "property": "relaxed structure and ground state", "method": {"name": "B3LYP", "program": "dft", "in_general": "The crystal is relaxed with density functional theory in a plane-wave PAW code, using B3LYP, a hybrid functional that was fitted to molecules, with a fifth of exact exchange, with spin. DFT starts from a learned potential's guess (PET-MAD or PET-OMat) where that lies near the starting structure, and from the starting structure too where the guess goes far. A few collinear magnetic orders are tried wherever a moment survives, and the relaxation keeps the starting symmetry unless such an order lowers it. All this is at 0 K, for perfectly ordered crystals, without zero-point energy, spin–orbit coupling, a Hubbard U or long-range dispersion forces. Here r²SCAN relaxes each crystal first and searches its magnetic orders. B3LYP then relaxes it again on a coarser k-mesh, and its energy is corrected to the usual mesh by the change that r²SCAN shows between the two. In HSE06, where we tested it, that leaves an error of about 2 meV per atom in an insulator, and up to 20 in a metal. Where both functionals give a crystal no moments and a gap of over 0.15 eV, and r²SCAN shows that the coarser mesh displaces its structure, that is corrected in the same way."}, "structure": {"cell": {"a": 3.952, "c": 6.264}, "sites": [["La", "2d", "1/3", "2/3", 0.2488], ["O", "1a", 0, 0, 0], ["O", "2d", "1/3", "2/3", 0.6446]], "relaxed_in": "B3LYP", "starting_structure": "a calculated one from the Materials Project", "before_relaxation": {"space_group": "P-3m1", "cell": {"a": 3.931, "c": 6.112}, "sites": [["La", "2d", "1/3", "2/3", 0.2462], ["O", "1a", 0, 0, 0], ["O", "2d", "1/3", "2/3", 0.6459]]}}, "values": {"volume_Å3_per_atom": 16.94, "density_g_per_cm3": 6.39, "formation_energy_eV_per_atom": -3.711, "band_gap_eV": 5.69, "least_direct_gap_eV": 5.82, "magnetic_order": "none"}, "notes_on_the_results": {"notes": ["Relaxed La₂O₃: space group P-3m1, 5 atoms in the primitive cell, 16.94 Å³ per atom, 6.39 g/cm³", "Neighbours: La has 7 O (3 at 2.38, 1 at 2.48 and 3 at 2.76 Å). O1 has 6 La at 2.76 Å. O2 has 4 La (3 at 2.38 and 1 at 2.48 Å). The shortest La–La distance is 3.86 Å.", "Formation energy: −3.711 eV per atom, from double hcp La (space group P6_3/mmc) and O₂ molecules.", "Magnetism: no moments.", "r²SCAN had relaxed the crystal to 16.43 Å³ per atom.", "Band gap (B3LYP): 5.69 eV, indirect, from L to K. The least direct gap is 5.82 eV, at K. On this structure r²SCAN's gap is 4.22 eV, and its least direct gap is 4.34 eV."]}, "run_times": {"this_calculation": ["r²SCAN single point, 4 runs (5 atoms): from 4 s (144 k-points, spin-polarised) to 6 s (450 k-points) on 4 vCPUs (Intel Xeon), summing to 19 s.", "r²SCAN relaxation (5 atoms, 144 k-points, 6 steps): 5 s on 4 vCPUs (Intel Xeon 6975P-C).", "B3LYP relaxation (5 atoms, 48 k-points, 5 steps): 10 s on 16 vCPUs (AMD EPYC).", "r²SCAN single point with band energies, 3 runs (5 atoms, 144 k-points): from 3 s (bands at 44 k-points) to 8 s (bands at 33 k-points) on 4 vCPUs (Intel Xeon), summing to 17 s.", "B3LYP single point with band energies (5 atoms, 75 k-points, bands at 5 k-points): 11 s on 16 vCPUs (Intel Xeon).", "Together these used 8.3 vCPU-minutes."]}}